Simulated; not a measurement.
{"material": "amorphous Ge₄₂Sb₂₇Te₃₁", "nominal_atomic_percent": {"Ge": 42.0, "Sb": 27.0, "Te": 31.0}, "how_its_cells_were_made": "A learned potential (a NEP) cooled 6 melts of about 100 atoms (starting temperature 1200 K) at 0.7 K/ps, under 0.3 GPa, and another, PET-MAD, annealed them. VASP, in r²SCAN+rVV10 without spin, then relaxed each glass's atoms and volume at 0 K. The melts were cooled under a load, which was chosen to bring six trial glasses near their measured densities. So fast a quench leaves more disorder than a real glass has, and the composition may really crystallise or unmix.", "cell": "Number 3 of 6. One cell's values scatter about the glass's.", "atoms_in_the_cell": {"Ge": 41, "Sb": 26, "Te": 30}, "structure": {"method": "A learned potential's quench, last relaxed in r²SCAN+rVV10 by our DFT code.", "cubic_cell_side_angstrom": 14.265, "positions_angstrom": {"Ge": [[5.64, 9.88, 13.14], [2.76, 11.76, 4.78], [12.63, 4.65, 0.35], [12.22, 3.68, 12.18], [5.29, 4.32, 2.46], [10.62, 8.97, 2.29], [9.48, 1.33, 5.92], [11.53, 3.75, 8.85], [3.07, 3.24, 2.17], [0.44, 6.36, 3.38], [4.79, 3.79, 12.62], [11.95, 12.7, 11.5], [2.77, 3.23, 13.97], [8.48, 11.53, 10.97], [14.11, 10.16, 3.09], [10.79, 3.41, 6.32], [6.99, 1.32, 6.49], [1.32, 3.24, 5.74], [5.49, 6.21, 3.99], [0.64, 0.0, 2.07], [10.08, 6.83, 12.32], [7.81, 6.99, 3.54], [11.19, 8.22, 4.56], [5.22, 3.05, 6.91], [6.94, 11.28, 2.6], [8.06, 8.96, 2.03], [3.73, 14.13, 4.74], [0.97, 3.91, 3.36], [4.74, 5.34, 6.14], [7.69, 4.08, 10.99], [3.23, 1.74, 6.24], [10.27, 5.99, 8.68], [11.34, 4.23, 4.02], [3.56, 8.58, 12.87], [0.64, 10.05, 5.52], [1.32, 6.29, 10.95], [4.02, 8.59, 9.12], [2.58, 0.46, 8.28], [4.33, 0.99, 9.95], [9.29, 10.47, 13.02], [12.58, 6.25, 4.58]], "Sb": [[8.31, 12.04, 7.14], [12.93, 2.82, 2.37], [4.87, 3.58, 9.63], [8.87, 7.85, 5.8], [11.95, 7.38, 0.47], [5.8, 5.54, 0.16], [11.99, 8.22, 8.54], [12.01, 11.27, 1.84], [9.21, 4.96, 2.41], [12.3, 9.94, 6.22], [13.45, 1.68, 6.47], [9.62, 0.48, 13.62], [5.84, 11.69, 11.16], [4.05, 8.32, 3.23], [0.06, 0.91, 9.17], [4.16, 14.14, 12.43], [3.23, 6.84, 0.63], [0.3, 8.12, 1.4], [7.85, 8.3, 13.72], [5.18, 10.99, 8.44], [1.96, 7.69, 5.07], [11.53, 12.55, 4.45], [2.19, 5.49, 7.05], [13.71, 12.33, 9.5], [9.66, 13.9, 10.81], [1.1, 9.32, 11.87]], "Te": [[1.66, 11.72, 1.89], [8.23, 6.66, 10.28], [5.01, 11.59, 0.66], [3.35, 0.65, 2.25], [5.6, 7.52, 7.35], [1.34, 8.64, 9.0], [6.11, 1.6, 13.49], [10.0, 0.51, 3.41], [6.36, 13.89, 4.59], [2.6, 12.11, 7.76], [7.41, 2.86, 3.12], [1.01, 5.16, 13.64], [12.69, 6.2, 11.07], [1.91, 3.89, 9.75], [8.65, 5.12, 6.68], [5.26, 10.41, 4.73], [9.07, 10.92, 4.71], [9.64, 4.16, 13.06], [13.27, 5.98, 7.12], [0.23, 13.84, 4.87], [6.46, 14.2, 8.82], [9.05, 12.28, 0.64], [11.85, 10.17, 12.46], [12.46, 0.19, 13.4], [1.45, 12.09, 11.53], [9.03, 2.66, 9.24], [9.16, 9.99, 8.95], [4.4, 6.86, 11.11], [1.58, 1.05, 13.18], [10.57, 13.74, 7.48]]}}, "density": {"method": "The volume that VASP's r²SCAN+rVV10 gave after the learned potential's quench.", "known_error": "It was about 4% under the measured density in 32 chalcogenide glasses and films.", "g_per_cm3": 5.7}, "thermal_conductivity": {"method": "Calculated by the harmonic theory of Allen and Feldman, in r²SCAN+rVV10 without spin, by our plane-wave PAW DFT code. That relaxed the cell's atoms again at its volume, to 0.003 eV/Å, and found its force constants by perturbation theory, at 300 eV and Γ. They were interpolated to 4×4×4 wavevectors. The long-ranged forces of the Born charges are left out in this cell, where the filled and empty levels at that k-point, which may be a defect's, lie within 0.5 eV, and the levels there are smeared by 0.05 eV. A mode's diffusivity sums its couplings to the others by the heat flux, and we gave that sum's delta function a Gaussian's standard deviation of 0.37 meV, which is four spacings of the lower half of the modes. The modes have Bose–Einstein statistics, and the structure is frozen at every temperature. Anharmonicity, the long free paths of sound waves, any electrons' heat and a film's interfaces are left out.", "known_error": "It usually reads low, and it failed its check on changes. For about 35 chalcogenide glasses and films at room temperature, it gave a median of about 0.75 of the measured value, and 0.6 to 1.15 for eight in ten. Most bulk selenides read about 0.7, as did Ge₂Sb₂Te₅, the best-measured film, while one laboratory's films and two Te-rich glasses mostly read high. It followed the changes among bulk Ge–Ga–Se glasses, but among like tellurides it did worse than assuming none. Other temperatures are unchecked, and many such glasses soften or crystallise below 600 K.", "at_300_k_w_per_m_k": 0.171, "along_x_y_and_z_at_300_k_w_per_m_k": [0.179, 0.169, 0.165], "by_temperature_w_per_m_k": {"100 K": 0.157, "150 K": 0.165, "200 K": 0.168, "250 K": 0.17, "300 K": 0.171, "400 K": 0.172, "500 K": 0.172, "600 K": 0.172}}, "run_times": ["r²SCAN+rVV10 relaxation, perturbation theory and Allen–Feldman sums in our DFT code (97 atoms): 1,030 s on 16 vCPUs (AMD EPYC)."]}